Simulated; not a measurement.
{"formula": "CaTiSiO5", "space_group": "C2/c", "property": "point defect", "of": {"defect": "O vacancy", "site": ["O", "4e", 0, 0.0702, 0.25]}, "method": {"name": "r²SCAN supercell at one k-point, searched from several starting structures in PBEsol, corrected for its size, and set against HSE06's band edges", "program": "VASP 6.6.1, with our DFT code for the band edges and the permittivity, and pydefect 0.10.1 for the correction", "known_error": "Seven anion vacancies' levels were 0.6 eV from measured ones on average; formation energies were 0.5 eV off for Schottky and Frenkel pairs, nearly all in halides, and a like calculation of neutral oxygen vacancies was 0.8 eV off."}, "notes": ["In such a compound of Ti, HSE06's gap may be too wide as well as too narrow, and the levels' depths err with it. The edges' error also passes into the formation energies of charged states, and of those with a shallow or localised carrier.", "The remaining notes are on the crystal's structure and ground state.", "A measured crystal that otherwise matches it is reported with a distortion to a lower symmetry, which the calculated one lacks.", "In a wide-gap oxide of Ti, V, Nb, Ta, Mo or W, the gap in r²SCAN is typically 0 to 15% below the measured edge of absorption, by our tests."], "caution": "Some of these results are doubtful; see the notes after them.", "structure": {"cell": {"a": 6.574, "b": 8.697, "c": 7.038, "beta": 113.81}, "sites": [["Ca", "4e", 0, 0.3296, 0.25], ["Ti", "4a", 0, 0, 0], ["Si", "4e", 0, 0.681, 0.25], ["O", "4e", 0, 0.0702, 0.25], ["O", "8f", 0.1013, 0.2125, 0.6169], ["O", "8f", 0.1853, 0.4352, 0.9102]], "relaxed_in": "r²SCAN", "starting_structure": "a calculated one from the Materials Project"}, "values": {"host_band_gap_eV": 4.69, "stable_charges": [2, 1, 0], "further_charges_may_be_stable": true, "transition_levels": [{"charges": "+2/+1", "above_valence_band_eV": 3.82, "below_conduction_band_eV": 0.87, "kind": "electron localised at the defect"}, {"charges": "+1/0", "above_valence_band_eV": null, "below_conduction_band_eV": null}], "formation_energy_with_fermi_level_at_valence_band_top_eV": {"+2": -6.71, "+1": -2.89, "0": null}, "formation_energy_with_fermi_level_in_mid_gap_eV": -2.02, "growth_for_these_energies": {"favours_the_defect": "most", "chemical_potentials_from_elements_at_0_K_eV": {"O": -4.27}, "in_equilibrium_with": ["solid Ti₂O₃ from the Materials Project", "solid Ca₃Ti₂Si₃O₁₂ from the Materials Project"]}, "opposite_growth": {"chemical_potentials_from_elements_at_0_K_eV": {"O": -1.1}, "in_equilibrium_with": ["O₂ gas at 1000 K and 1 bar"], "adds_to_formation_energy_eV": 3.17}, "unpaired_electrons": {"+2": 0, "+1": 1}, "capture_of_a_carrier": {"charge_before": 1, "captures": "hole", "zero_phonon_line_eV": 3.82, "relaxation_energy_eV": 1.01, "mean_phonon_energy_meV": 94, "huang_rhys_factor": 10.8, "classical_barrier_to_nonradiative_capture_eV": 1.94, "emission_peak_if_radiative_eV": 2.81, "emission_width_at_300_K_eV": 0.75}}, "ground_state": {"method": "r²SCAN", "program": "our DFT code", "energy_above_hull_meV_per_atom": 0, "magnetic_order": "none"}, "notes_on_the_results": {"notes": ["Charges from +2 to 0 were calculated, in a supercell of 80 atoms whose images lie 9.9 Å apart. There, at one mean-value k-point, away from Γ, VASP relaxed seven defect structures with PBEsol, and then, with r²SCAN, the best at each charge that the defect held. A relaxation stops, often at its first step in the second functional, once it is predicted to gain under 4 meV more in the first or 8 meV in the second, and that gain is counted. One that runs out of steps may have up to 50 meV left. The size correction (after Kumagai and Oba) uses a static permittivity of 13 to 191 by axis. Of three sites it is on the one that is lowest at a charge of +2, by 0.37 and 1.50 eV in PBEsol. Its other charges were started only there, and on another site its levels may differ.", "Aligned by the mean electrostatic potential, HSE06's valence-band top lies 0.75 eV below r²SCAN's, and its conduction-band bottom 0.48 eV above r²SCAN's, whose gap is 3.46 eV with the supercell's settings. Unless it is said below, a deep level stays put while those edges move, so its depth changes by that edge's shift.", "At the level (+2/+1) the electron is localised on a single Ti (one with 5 O neighbours). Its energy is taken from the orbital that it fills, in the distorted cell with that orbital empty, since r²SCAN would spread it out, and moves with the conduction-band bottom from r²SCAN to HSE06. The level (+1/0) isn't given: a further electron may well be held like the one before it, but this method can't show how deeply. It isn't known whether the defect can turn negative.", "At a charge of +2, its 2 nearest Ti (at first 1.86 Å away) move about 0.2 Å outwards, and its nearest Ca (at first 2.26 Å away) moves about 0.05 Å outwards. At a charge of +1 the defect has the localised electron. 87% of its orbital is on one Ti. The Ti's 5 bonds to O, of 1.70 to 2.00 Å, lengthen by between 0.05 and 0.10 Å.", "At a charge of +1 the defect can capture a hole from the valence-band top, which frees 3.82 eV. The atoms then move, by 1.8 amu^½ Å in mass-weighted distance, and give 1.01 eV to phonons, so the emission peaks at 2.81 eV. Of that relaxation, 0.38 eV is the correction for the cell's size, mostly for the ions' polarisation beyond it. The motion and its forces are only those within the cell. By the forces that set off that motion, the phonons' mean energy is 94 meV, and so the Huang–Rhys factor is 11. That makes the band 0.73 eV wide at half its height in the cold, and 0.75 eV at 300 K. The two states' parabolas cross 1.9 eV up, which is the classical barrier to capture without light. Any error in HSE06's gap passes into these energies. Stiff modes rule the phonons' mean energy, so the Huang–Rhys factor is a lower bound. The hole is taken from its band's edge, though by this method it first traps itself in this crystal, by 0.99 eV, which would lower the zero-phonon line by as much. In our tests in GaN, this method's emission peaks were 0.15 to 0.9 eV too low.", "By this method an electron also traps itself in the perfect crystal, by 0.60 eV, so no more than the rest of its depth binds it to the defect.", "These numbers aren't settled, and are only for information. With the Fermi level at the valence-band top, the formation energy came out at 1.78 eV or less at a charge of 0. A bound isn't a run's energy, but that of the next charge with a weakly bound carrier added.", "O₂ is taken as no richer than at 1000 K and 1 bar, and all else is at 0 K. With the Fermi level less than 3.35 eV above the valence-band top its energy is below zero, so it would form until it had pushed the Fermi level back."]}, "run_times": {"this_property": ["Our DFT code, r²SCAN single point (16 atoms, 48 k-points): 8 s on 4 vCPUs (AMD EPYC).", "Our DFT code, HSE06 single point with band energies (16 atoms, 30 k-points, bands at 5 k-points): 61 s on 16 vCPUs (AMD EPYC).", "Our DFT code, r²SCAN single point with band energies (16 atoms, 120 k-points, bands at 4 k-points): 12 s on 4 vCPUs (AMD EPYC).", "Our DFT code, r²SCAN DFPT Γ-point phonons, permittivity and Born charges with their ground state (16 atoms, 48 k-points, further k-points of its own for the field's response): 27 s on 16 vCPUs (AMD EPYC).", "Our DFT code, r²SCAN DFPT Γ-point phonons with their ground state (16 atoms, 245 k-points): 56 s on 16 vCPUs (AMD EPYC).", "pydefect, finite-size charge corrections, 9 runs: 2 to 10 s each on 4 vCPUs, summing to 41 s.", "Its runs, timed or not, include those on the perfect crystal, and any on an element, but not those behind its hull of competing phases."]}}